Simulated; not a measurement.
{"formula": "Mg2RhAg", "space_group": "Fm-3m", "property": "Bader charges", "method": {"name": "r²SCAN, with Bader's analysis of the density", "program": "our DFT code", "known_error": "In our tests on over 100 crystals, our DFT code's and VASP's mean charges of an element differed by 0.01 e in the median, and by about 0.3 e at most, in perchlorates, where our DFT code's match a calculation with all the electrons."}, "notes": ["A Bader charge is not an oxidation state: in a salt it's usually smaller, and in an alloy it also counts how the atoms share the space.", "Our own script averages the atoms' charges, and gives any maximum of the density on a bond between two like atoms of a non-metal or metalloid to those atoms.", "Electrons between the atoms, as in an electride, count as an atom's unless the density has a maximum there."], "values": {"mean_charges_e": {"Mg": 1.58, "Rh": -1.93, "Ag": -1.22}, "mean_basin_volumes_Å3": {"Mg": 5.6, "Rh": 28.4, "Ag": 24.7}}, "structure": {"cell": {"a": 6.359}, "sites": [["Mg", "8c", 0.25, 0.25, 0.25], ["Rh", "4a", 0, 0, 0], ["Ag", "4b", 0.5, 0.5, 0.5]], "relaxed_in": "r²SCAN", "starting_structure": "a calculated one from the Alexandria database"}, "ground_state": {"method": "r²SCAN", "program": "our DFT code", "energy_above_hull_meV_per_atom": 22, "magnetic_order": "none"}, "notes_on_the_results": {"notes": ["The remaining notes are on the crystal's structure and ground state.", "The crystal's relaxation began in space group I4/mmm with 4 atoms in the primitive cell, and ended within 0.03 Å of the higher symmetry of space group Fm-3m.", "The crystal lies 22 meV per atom above another structure of this formula, one from OQMD in space group P4/mmm."]}, "run_times": {"this_property": ["Our DFT code, r²SCAN single point with Bader charges (4 atoms, 15×15×15 k-mesh): 29 s on 4 vCPUs (Intel Xeon)."]}}